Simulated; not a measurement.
{"formula": "K3TeF7", "space_group": "Cm", "property": "electric field gradients and quadrupole couplings", "method": {"name": "r²SCAN", "program": "dft", "known_error": "In our tests on 74 crystals, 83 quadrupole couplings of various elements lay typically 10% from the measured ones, and within 25% four times in five, though small ones can be far off."}, "notes": ["The gradients are for atoms at rest. Vzz is the tensor's principal value of largest size. A coupling is the size of eQVzz/h, for the isotope's tabulated quadrupole moment Q (Stone, IAEA, INDC(NDS)-0833, 2021). A site's number counts its element's sites in the structure's order.", "Spin–orbit coupling is left out, which can move the gradients at and beside Te. In our tests it moved some heavy elements' by next to nothing, and Bi's in Bi₂Se₃ by over half.", "The remaining notes are on the crystal's structure and ground state.", "The gap of a halide in r²SCAN is typically 25 to 35% too narrow, by our tests.", "With spin–orbit coupling a gap in r²SCAN is usually too narrow, so it needn't be nearer the real one than the gap without."], "caution": "Some of these results are doubtful; see the notes after them.", "values": {"sites": {"K1": {"Vzz_1e21_V_per_m2": 2.36, "asymmetry": 0.52, "Vzz_axis": "at 48° to its shortest bond (to F)", "isotope": "39K", "quadrupole_coupling_size_MHz": 3.45, "highest_NQR_line_MHz": 1.8}, "K2": {"Vzz_1e21_V_per_m2": -3.04, "asymmetry": 0.91, "Vzz_axis": "towards a neighbouring F", "isotope": "39K", "quadrupole_coupling_size_MHz": 4.43, "highest_NQR_line_MHz": 2.5}, "Te": {"Vzz_1e21_V_per_m2": -10.6, "asymmetry": 0.28}, "F1": {"Vzz_1e21_V_per_m2": 3.85, "asymmetry": 0.46}, "F2": {"Vzz_1e21_V_per_m2": 7.5, "asymmetry": 0.25}, "F3": {"Vzz_1e21_V_per_m2": 12.1, "asymmetry": 0.18}, "F4": {"Vzz_1e21_V_per_m2": 12.3, "asymmetry": 0.17}, "F5": {"Vzz_1e21_V_per_m2": 7.64, "asymmetry": 0.37}}}, "structure": {"cell": {"a": 8.548, "b": 8.496, "c": 6.839, "beta": 124.13}, "sites": [["K", "2a", 0, 0, 0], ["K", "4b", 0.0129, 0.2632, 0.5368], ["Te", "2a", 0.4602, 0, 1.0011], ["F", "2a", 0.1194, 0, 0.7353], ["F", "2a", 0.367, 0, 0.2435], ["F", "2a", 0.6432, 0, 0.9002], ["F", "4b", 0.1448, 0.3443, 0.2479], ["F", "4b", 0.3831, 0.2203, 0.8024]], "relaxed_in": "r²SCAN", "starting_structure": "a calculated one from the Alexandria database"}, "ground_state": {"method": "r²SCAN", "program": "dft", "energy_above_hull_meV_per_atom": 31, "magnetic_order": "none"}, "notes_on_the_results": {"notes": ["Where the asymmetry is near 1, Vzz's sign and axis say little."]}, "run_times": {"this_property": ["r²SCAN single point with electric field gradients (11 atoms, 180 k-points): 23 s on 4 vCPUs (Intel Xeon)."]}}